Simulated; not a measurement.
{"formula": "Ca2NiZn2", "space_group": "Ibam", "property": "relaxed structure and formation energy", "method": {"name": "r²SCAN", "program": "dft", "known_error": "On alloys and other crystals with few anions or none in our tests, it missed measured formation enthalpies by 0.05 eV per atom and volumes by 1.5% on average. Its competing phases and elements may have used any of our builds. Put on one zero, their energies agreed within 0.13 meV per atom in nine of ten, but about one magnetic run in fifty ended in another state."}, "notes": ["A learned potential took the relaxation's first steps, and DFT finished it. No distortion of lower symmetry was looked for, except any that an order of spins or orbitals brings, so the crystal may be unstable against one.", "The hull is built from a list of measured and predicted phases of these elements, in the same method. Most of those were relaxed by a learned potential and then loosely by DFT, which in a few left the potential's cell as it was.", "In our tests the cohesive energies of 22 transition metals missed by 0.4 eV per atom on average, and a compound carries its elements' errors in proportion.", "The states at the Fermi level are averaged over about 0.1 eV.", "The formation energy is relative to fcc Ca, ferromagnetic fcc Ni and hcp Zn."], "values": {"formation_energy_eV_per_atom": -0.18, "energy_above_hull_meV_per_atom": 67, "cohesive_energy_eV_per_atom": 2.53, "band_gap_eV": 0.0, "states_at_fermi_level_per_eV_per_atom": 0.4, "unenhanced_sommerfeld_coefficient_mJ_per_K2_per_mol_of_atoms": 0.95, "density_g_per_cm3": 3.78, "volume_Å3_per_atom": 23.68, "magnetic_order": "none", "dimensions_of_bonding": 3, "is_polar": false, "nearest_neighbours_Å": {"Ni–Zn": 2.38, "Ca–Ni": 2.98}, "neighbours": {"Ca": "2 Ni at 2.98 Å and 6 Zn at 3.08 to 3.20 Å", "Ni": "4 Zn at 2.38 Å, 4 Ca at 2.98 Å and 2 Ni at 2.99 Å", "Zn": "2 Ni at 2.38 Å (78° apart) and 6 Ca at 3.08 to 3.20 Å"}, "shortest_distances_of_other_pairs_Å": {"Zn–Zn": 3.7, "Ca–Ca": 3.95}, "lowest_mixture_of_other_formulas": [{"formula": "Ca3NiZn2", "space_group": "Pnma", "share_of_atoms": 0.499, "formation_energy_eV_per_atom": -0.213, "structure_is_from": "Alexandria"}, {"formula": "Ca2Ni2Zn3", "space_group": "C2/m", "share_of_atoms": 0.397, "formation_energy_eV_per_atom": -0.274, "structure_is_from": "OQMD"}, {"formula": "Ca21Ni2Zn36", "space_group": "Fd-3m", "share_of_atoms": 0.104, "formation_energy_eV_per_atom": -0.302, "structure_is_from": "the Materials Project"}], "energy_above_that_mixture_meV_per_atom": 67}, "structure": {"cell": {"a": 6.323, "b": 12.53, "c": 5.978}, "sites": [["Ca", "8j", 0.2041, 0.3579, 0], ["Ni", "4a", 0, 0, 0.25], ["Zn", "8j", 0.2029, 0.1062, 0]], "relaxed_in": "r²SCAN", "before_relaxation": {"source": "a calculated one from the Alexandria database", "space_group": "Ibam", "cell": {"a": 6.34, "b": 12.642, "c": 6.055}, "sites": [["Ca", "8j", 0.2073, 0.3587, 0], ["Ni", "4a", 0, 0, 0.25], ["Zn", "8j", 0.2067, 0.1084, 0]]}}, "notes_on_the_results": {"notes": ["Another structure of this formula, one from Alexandria in space group C2/m, lies 57 meV per atom below the crystal. That structure has a formation energy of −0.236 eV per atom and 21.6 Å³ per atom, and is listed with 10 atoms in its primitive cell. On its own mesh of k-points, that structure's gap is zero in r²SCAN.", "No lower state came from starting with parallel or opposed spins."]}, "run_times": {"relaxation_and_ground_state": ["The learned potential PET-OMat, first guess at the structure, which DFT may not use (10 atoms): 8 s on 4 vCPUs (AMD EPYC).", "r²SCAN single point, 7 runs (10 atoms): from 11 s (128 k-points, light settings) to 43 s (128 k-points, spin-polarised, light settings) on 4 vCPUs (Intel Xeon), summing to 3.4 min.", "r²SCAN single point, 4 runs (20 atoms, 64 k-points, spin-polarised, light settings): 8 to 24 s each on 16 vCPUs, summing to 61 s.", "r²SCAN relaxation (10 atoms, 200 k-points, 5 steps): 6 s on 16 vCPUs (AMD EPYC).", "r²SCAN single point with band energies (10 atoms, 200 k-points, bands at 169 k-points): 12 s on 16 vCPUs (AMD EPYC).", "Together these used 35 vCPU-minutes."]}}